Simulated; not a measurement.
{"formula": "NaVO3", "space_group": "C2/c", "property": "relaxed structure and ground state", "method": {"name": "LAK", "program": "VASP 6.6.1", "in_general": "The crystal is relaxed with density functional theory in VASP, a plane-wave PAW code, using LAK, a meta-GGA functional, with spin. DFT starts from a learned potential's guess (PET-MAD or PET-OMat) where that lies near the starting structure, and from the starting structure too where the guess goes far. A few collinear magnetic orders are tried wherever a moment survives, and the relaxation keeps the starting symmetry unless such an order lowers it. All this is at 0 K, for perfectly ordered crystals, without zero-point energy, spin–orbit coupling, a Hubbard U or long-range dispersion forces. VASP gives the energies, forces and stresses, and our own optimiser moves the atoms and the cell, with the stress corrected for the finite cutoff.", "caveats": ["It was published in Cc, but has C2/c within 0.1 Å."]}, "values": {"volume_Å3_per_atom": 13.67, "density_g_per_cm3": 2.96, "formation_energy_eV_per_atom": -2.562, "band_gap_eV": 3.65, "least_direct_gap_eV": 3.68, "magnetic_order": "none"}, "structure": {"cell": {"a": 10.584, "b": 9.332, "c": 5.891, "beta": 109.94}, "sites": [["Na", "4e", 0, 0.0861, 0.25], ["Na", "4e", 0, 0.7165, 0.25], ["V", "8f", 0.2075, 0.4088, 0.233], ["O", "8f", 0.1264, 0.1008, 0.6639], ["O", "8f", 0.143, 0.2475, 0.1734], ["O", "8f", 0.1457, 0.4974, 0.448]], "relaxed_in": "LAK", "starting_structure": "a measured one from the Crystallography Open Database", "before_relaxation": {"space_group": "Cc", "cell": {"a": 10.494, "b": 9.434, "c": 5.863, "beta": 108.8}, "sites": [["Na", "4a", 0, 0.088, 0], ["Na", "4a", 0, 0.295, 0.5], ["V", "4a", 0.2076, 0.4102, 0.9887], ["V", "4a", 0.2925, 0.0897, 0.5109], ["O", "4a", 0.127, 0.099, 0.414], ["O", "4a", 0.143, 0.252, 0.933], ["O", "4a", 0.147, 0.494, 0.213], ["O", "4a", 0.352, 0.008, 0.292], ["O", "4a", 0.356, 0.247, 0.574], ["O", "4a", 0.373, 0.399, 0.085]]}}, "measured": ["Measured at an unlisted temperature, in space group Cc: a = 10.494 Å, b = 9.434 Å, c = 5.863 Å and β = 108.80° (Ferroelectrics 9, 49, 1975; COD 1536810). The relaxed volume is 0.5% smaller. The relaxed crystal is more symmetric than the measured one: its cell's shape differs by strains of up to 1.5%, and its atoms are displaced by up to 0.11 Å."], "notes_on_the_results": {"notes": ["Relaxed NaVO₃: space group C2/c, 20 atoms in the primitive cell, 13.67 Å³ per atom, 2.96 g/cm³", "The crystal began in space group Cc with 20 atoms in the primitive cell, and ended within 0.03 Å of this higher symmetry.", "Neighbours: Na1 has 6 O (2 at 2.29, 2 at 2.35 and 2 at 2.36 Å) [NaO₆ octahedron, angles 84 to 98°]. Na2 has 6 O (2 at 2.33, 2 at 2.46 and 2 at 2.59 Å). V has 4 O (1 at 1.64, 1 at 1.66 and 2 at 1.81 Å) [VO₄ tetrahedron, uneven bonds, angles 105 to 112°]. O1 has 1 V at 1.66 Å and 3 Na (1 at 2.33, 1 at 2.35 and 1 at 2.36 Å). O2 has 1 V at 1.64 Å and 2 Na at 2.29 and 2.46 Å. O3 has 2 V at 1.81 Å (140° apart) and 1 Na at 2.59 Å. The shortest Na–V distance is 3.17 Å, Na–Na 3.36 Å and V–V 3.40 Å.", "DFT ends in this structure both from the starting structure and from a learned potential's guess.", "Formation energy: −2.562 eV per atom, from bcc Na (space group Im-3m), bcc V (space group Im-3m, antiferromagnetic in LAK, unlike the real metal) and O₂ molecules.", "Magnetism: no moments survive from a start with parallel spins.", "Band gap (LAK): 3.65 eV, indirect, from Γ to a point near k = (0.6, 0, −0.18). The least direct gap is 3.68 eV, at a point near k = (0.17, 0.01, −0.2). Here k is in the reciprocal axes of the conventional cell."]}, "run_times": {"this_calculation": ["VASP, LAK single point, 2 runs (20 atoms, 18 k-points, spin-polarised, light settings): 6.4 to 6.8 min each on 4 vCPUs (AMD EPYC).", "The learned potential PET-OMat, finite-difference Hessian to precondition DFT's relaxation, 3 runs (20 atoms): 12 to 13 s each on 4 vCPUs (AMD EPYC), summing to 37 s.", "VASP, LAK relaxation, 3 runs (20 atoms): from 11 min (12 k-points, 7 steps) to 26 min (18 k-points, 13 steps) on 16 vCPUs (AMD EPYC), summing to 50 min.", "VASP, LAK single point with band energies (20 atoms, 36 k-points, bands at 135 k-points): 12 min on 16 vCPUs (AMD EPYC).", "Together these used 17 vCPU-hours."]}}